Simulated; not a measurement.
{"formula": "V2Fe3Al", "space_group": "P4/mmm", "property": "magnetic ground state among collinear orders", "method": {"name": "r²SCAN", "program": "dft", "known_error": "On metals of V to Ni other than oxides and halides in our tests, it told rightly whether a magnet has a net moment or is an antiferromagnet in 82 of 96, made strong magnets' net moments 14% too large on average, and gave moments to 13 of 22 that have no magnetic order. Its competing phases and elements may have used any of our builds. Put on one zero, their energies agreed within 0.13 meV per atom in nine of ten, but about one magnetic run in fifty ended in another state."}, "notes": ["The moments are spins alone, and a site's is that within a sphere whose radius is about 0.4 of its atom's shortest bond.", "A label such as Fe1 counts that element's sites, in the structure's order.", "r²SCAN puts the magnetic metals Cr, Fe and Co too low in energy beside many of their compounds, so one that has been made can seem unstable, most of all where that element is among its competing phases.", "Plain r²SCAN's moments in the antiferromagnetic metals that we tested were about right where the measured ones are large, but 1 to 2 μB too high where those are about 2 μB or less. Plain r²SCAN also gives moments, small or large, to many metals that have no magnetic order."], "caution": "Some of these results are doubtful; see the notes after them.", "structure": {"cell": {"a": 2.869, "c": 8.571}, "sites": [["V", "2g", 0, 0, 0.1706], ["Fe", "1c", 0.5, 0.5, 0], ["Fe", "2h", 0.5, 0.5, 0.3254], ["Al", "1b", 0, 0, 0.5]], "relaxed_in": "r²SCAN", "starting_structure": "a calculated one from the Alexandria database"}, "values": {"magnetic_order": "antiferromagnetic", "kind_of_order_is_decided_in_this_method": true, "net_moment_μB_per_formula_unit": 0.0, "site_moments_μB": {"Fe1": [1.56, -1.56], "Fe2": [1.16, -1.16]}, "list_of_orders": [{"order": "spins opposed in none of the Fe1–Fe1 pairs at 2.85 Å, all of the Fe2–Fe2 pairs at 2.99 Å and none of the Fe1–Fe1 pairs at 4.03 Å (0.2 to 1.8 μB on Fe)", "energy_meV_per_magnetic_atom": -0.6}, {"order": "parallel spins on Fe1 with V opposed (1.8 μB on only 1/3 of the Fe)", "energy_meV_per_magnetic_atom": 0}, {"order": "the ground state's order (spins opposed in half of the Fe1–Fe1 pairs at 2.85 Å, all of the Fe2–Fe2 pairs at 2.99 Å and all of the Fe1–Fe1 pairs at 4.03 Å)", "energy_meV_per_magnetic_atom": 1.2}]}, "ground_state": {"method": "r²SCAN", "program": "dft", "energy_above_hull_meV_per_atom": 84}, "notes_on_the_results": {"notes": ["By their coarse meshes of k-points, the list's energies can be several meV off.", "Spins are parallel out to 2.79 Å, and opposed in half of the Fe1–Fe1 pairs at 2.87 Å and in half of the Fe2–Fe2 pairs at 2.87 Å.", "This is the lowest state found from 21 collinear starts. The list's distances and energies, per Fe, are from rougher runs with fewer k-points, on the structure relaxed from parallel spins. With the two compared states relaxed and with the full k-points, this state lies 4.7 meV per Fe below the state whose large Fe spins are parallel. The order that is lowest in the list ends 2.1 meV per Fe above this one. The list leaves out further states, from +6.2 up.", "In its magnetic order, a distortion strains the crystal by up to 1.2%, which is averaged out in the structure that is given."]}}